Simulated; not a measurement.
{"formula": "NaClO3", "space_group": "P2_13", "property": "relaxed structure and ground state", "method": {"name": "r²SCAN+D4", "program": "dft", "in_general": "The crystal is relaxed with density functional theory in a plane-wave PAW code, using r²SCAN+D4, with spin. That is r²SCAN, a meta-GGA functional, with the D4 correction for dispersion forces. DFT starts from a learned potential's guess (PET-MAD or PET-OMat) where that lies near the starting structure, and from the starting structure too where the guess goes far. A few collinear magnetic orders are tried wherever a moment survives, and the relaxation keeps the starting symmetry unless such an order lowers it. All this is at 0 K, for perfectly ordered crystals, without zero-point energy, spin–orbit coupling or a Hubbard U. D4 adds an attraction between pairs of atoms, whose strength goes by their elements, their numbers of neighbours and their estimated charges, and a term for triples. For many elements the pairs' strength can change abruptly with the number of neighbours, which put steps of up to 40 meV per atom in the energies of their measured crystals as we scaled the cells. Such steps turned up with Be, Na, Mg, K, Ca, Cr, Mn, Fe, Co, Ni, Rb, Sr, Tc, Ru, Pd, In, Sn, Cs, Ba, Eu, Re, Os, Tl and Pb, though seldom with some of them. Smaller ones, of up to about 7 meV per atom, also turned up with some of the other elements, most often Mo and W."}, "notes": ["The dispersion term of r²SCAN+D4 can change abruptly with an atom's number of neighbours. As we scaled measured crystals' cells, this put steps of up to 18 meV per atom in the energies of some with Na. We didn't check this crystal or its elements' references for such a step. One could make its cell and energy wrong."], "values": {"volume_Å3_per_atom": 13.75, "density_g_per_cm3": 2.57, "formation_energy_eV_per_atom": -0.778, "band_gap_eV": 6.22, "least_direct_gap_eV": 6.22, "magnetic_order": "none"}, "structure": {"cell": {"a": 6.503}, "sites": [["Na", "4a", 0.0694, 0.0694, 0.0694], ["Cl", "4a", 0.4147, 0.4147, 0.4147], ["O", "12b", 0.0007, 0.2003, 0.4059]], "relaxed_in": "r²SCAN+D4", "starting_structure": "a measured one from the Crystallography Open Database", "before_relaxation": {"space_group": "P2_13", "cell": {"a": 6.57}, "sites": [["Na", "4a", 0.064, 0.064, 0.064], ["Cl", "4a", 0.417, 0.417, 0.417], ["O", "12b", 0, 0.197, 0.408]]}}, "measured": ["Measured at an unlisted temperature: a = 6.570 Å (Zeitschrift für Kristallographie 71, 517, 1929; COD 1010216). Cells that old were often given in kX units, and so may be 0.2% too short. The relaxed volume is 3.0% smaller. In the measured cell, the relaxed fractional coordinates put every atom within 0.07 Å of its measured place."], "notes_on_the_results": {"notes": ["Relaxed NaClO₃: space group P2_13, 20 atoms in the primitive cell, 13.75 Å³ per atom, 2.57 g/cm³", "Neighbours: Na has 6 O (3 at 2.39 and 3 at 2.45 Å) [NaO₆ octahedron, angles 84 to 105°]. Cl has 3 O at 1.49 Å. O has 1 Cl at 1.49 Å and 2 Na at 2.39 and 2.45 Å.", "Formation energy: −0.778 eV per atom, from bcc Na (space group Im-3m), Cl₂ molecules and O₂ molecules.", "Magnetism: no moments survive from a start with parallel spins.", "Band gap (r²SCAN+D4): 6.22 eV, direct, at a point near k = (0.4, 0, 0). Here k is in the reciprocal axes of the conventional cell."]}, "run_times": {"this_calculation": ["r²SCAN+D4 single point, 2 runs (20 atoms): 8 s (128 k-points) and 16 s (32 k-points, spin-polarised) on 4 vCPUs (AMD EPYC).", "r²SCAN+D4 relaxation (20 atoms, 32 k-points, 5 steps): 24 s on 4 vCPUs (AMD EPYC).", "r²SCAN+D4 single point with band energies, 2 runs (20 atoms, 32 k-points): 11 s (bands at 13 k-points) and 18 s (bands at 33 k-points) on 4 vCPUs (AMD EPYC).", "Together these used 5.1 vCPU-minutes."]}}